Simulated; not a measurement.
{"formula": "V2W4Mo", "space_group": "P1", "property": "orbital make-up of the electronic states", "method": {"name": "r²SCAN, with Löwdin's projections of the states", "program": "our DFT code", "known_error": "In our tests on 61 crystals, our DFT code and VASP agreed within 0.05 eV on a centre and 1 point on a share nine times in ten, but another choice of orbitals often changes a share by 10 to 60% of itself, and typically moves a centre by 0.1 eV, or by 0.3 for an early metal's d and 0.7 for a metal's p."}, "notes": ["Our DFT code projects the states on free atoms' orbitals, made orthogonal by Löwdin's method, and our own script averages over energy, so counts and shares are approximate.", "A shell's centre is the mean energy of the middle 80% of its filled states, over all its element's atoms, and its marks are the means around their 10% and 90% points. Its count includes its share of the bonds, so a formally empty shell has one too.", "Energies are from the Fermi level, and states are counted down to −17 eV. A shell may have gaps between its marks, so its centre is a mean and needn't be a level. Weight in a distant band can pull a mark far out, and the centre too.", "Densities of states are of both spins, and are converged to about 5%, except beside narrow peaks and in dips. Those at the Fermi level are averaged over about 0.1 eV, so beside a steep edge they take in its tail.", "The rest of the states lies in shells that aren't named, such as most elements' outer s, or in no orbital, as between the atoms. Most metals' empty p shells aren't projected on, so their neighbours' counts and shares take in part of that weight.", "These states are calculated without spin–orbit coupling, which would split W 5d."], "structure": {"cell": {"a": 5.166, "b": 6.775, "c": 6.79, "alpha": 99.13, "beta": 101.93, "gamma": 110.26}, "sites": [["V", "1a", 0, 0, 0], ["V", "1a", 0.0016, 0.5026, 0.4992], ["V", "1a", 0.2852, 0.857, 0.2831], ["V", "1a", 0.4273, 0.7871, 0.9281], ["W", "1a", 0.144, 0.4321, 0.1437], ["W", "1a", 0.1441, 0.9267, 0.6428], ["W", "1a", 0.2849, 0.3604, 0.786], ["W", "1a", 0.4272, 0.2846, 0.4267], ["W", "1a", 0.5682, 0.715, 0.5719], ["W", "1a", 0.5687, 0.2107, 0.0711], ["W", "1a", 0.7181, 0.6474, 0.2139], ["W", "1a", 0.8618, 0.5771, 0.8569], ["Mo", "1a", 0.7152, 0.1426, 0.7139], ["Mo", "1a", 0.8562, 0.0717, 0.3542]], "relaxed_in": "r²SCAN", "starting_structure": "a calculated one from the Alexandria database"}, "values": {"filled_shells": {"V 3d": {"electrons_per_atom": 3.9, "centre_eV": -1.7, "lower_mark_eV": -3.9, "upper_mark_eV": -0.5}, "W 5d": {"electrons_per_atom": 5.0, "centre_eV": -2.68, "lower_mark_eV": -4.7, "upper_mark_eV": -0.9}, "Mo 4d": {"electrons_per_atom": 5.3, "centre_eV": -2.69, "lower_mark_eV": -4.7, "upper_mark_eV": -1.0}}, "states_at_the_fermi_level_per_eV_per_atom": 0.45, "mean_states_per_eV_per_atom_in_ranges_from_the_fermi_level": {"−1.5 to 0 eV": 1.06, "−0.3 to 0 eV": 0.47, "0 to 0.3 eV": 0.42, "0 to 1.5 eV": 0.59}, "shares_at_the_fermi_level_percent": {"V 3d": 36, "W 5d": 34, "Mo 4d": 9, "the rest": 21}, "states_at_the_fermi_level_per_eV_per_atom_of_its_element": {"V 3d": 0.56, "W 5d": 0.27, "Mo 4d": 0.28}}, "ground_state": {"method": "r²SCAN", "program": "our DFT code", "energy_above_hull_meV_per_atom": 14, "magnetic_order": "none"}, "notes_on_the_results": {"notes": ["Within 1.5 eV of the Fermi level the density of states, per eV and atom and averaged over about 0.1 eV, is highest (1.46) at −1.35 eV. Within 1.5 eV of the Fermi level it is lowest (0.41) at +0.15 eV."]}, "run_times": {"this_property": ["Our DFT code, r²SCAN single point with density of states (14 atoms, 288 k-points, 1,540-point k-mesh for the density of states): 4.0 min on 16 vCPUs (AMD EPYC)."]}}